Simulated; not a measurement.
{"formula": "Cs2TiI2Cl4", "space_group": "I4/mmm", "property": "refractive index and optical absorption", "method": {"name": "r²SCAN+rVV10 by independent particles, moved to HSE06's gap, without excitons, local fields, phonons or spin–orbit coupling", "program": "dft", "known_error": "In our tests on 54 crystals with direct gaps over 1.2 eV, it missed the refractive index measured below the gap by 3% on average, while Abbe numbers were about a quarter too high, and absorption near the edge was often only half the measured."}, "notes": ["If p, d or f levels of I form a band edge, spin–orbit coupling mixes them, which can brighten a weak or forbidden transition, though not one that parity forbids, and can shrink the spread between polarisations.", "The onsets share the error of HSE06's gap. We have no test on such crystals, and in our tests on other compounds of early transition metals HSE06 was usually wider than the measured gap, mostly an edge of absorption, by 0.4 to 1.0 eV.", "The remaining notes are on the crystal's structure and ground state.", "The gap of a halide in r²SCAN+rVV10 is typically 25 to 35% too narrow, by our tests.", "With spin–orbit coupling a gap in r²SCAN+rVV10 is usually too narrow, so it needn't be nearer the real one than the gap without."], "caution": "Some of these results are doubtful; see the notes after them.", "structure": {"cell": {"a": 7.766, "c": 9.948}, "sites": [["Cs", "4d", 0, 0.5, 0.25], ["Ti", "2a", 0, 0, 0], ["I", "4e", 0, 0, 0.2794], ["Cl", "8h", 0.2132, 0.2132, 0]], "relaxed_in": "r²SCAN+rVV10", "starting_structure": "a calculated one, made by putting other elements into a structure from the Materials Project or the Crystallography Open Database and relaxing it with the learned potential PET-OMat"}, "values": {"refractive_index_at_long_wavelengths": 2.04, "electronic_permittivity": 4.15, "refractive_index_at_589_nm": 2.25, "refractive_index_at_589_nm_by_polarisation": {"across c": 2.15, "along c": 2.45}, "birefringence_at_long_wavelengths": 0.177, "birefringence_at_589_nm": 0.302, "abbe_number": null, "onset_of_direct_absorption_at_1_per_μm_eV": 2.46, "onset_above_band_gap_eV": 0.12, "onset_of_direct_absorption_at_10_per_μm_eV": 2.68, "direct_absorption_at_589_nm_per_μm": 0, "efficiency_of_an_ideal_solar_cell_0.5_μm_thick_by_direct_absorption_percent": 12.5}, "ground_state": {"method": "r²SCAN+rVV10", "program": "dft", "energy_above_hull_meV_per_atom": 12, "magnetic_order": "none"}, "notes_on_the_results": {"notes": ["Every transition is moved up by 0.86 eV, which makes the least direct gap 2.39 eV, as in HSE06. The band gap in HSE06 is 2.34 eV, and without phonons nothing is absorbed between the two.", "The transition across r²SCAN+rVV10's least direct gap, at Γ, is forbidden or nearly so: its Kane energy 2|p|²/m is under 0.01 eV. The first transition at that point whose mean Kane energy is 1 eV or more lies 1.73 eV higher.", "Some polarisation reaches 1 per μm at 2.44 eV, and at 2.59 eV all of them do, a spread of 0.15 eV. By axis, it is first reached at 2.44 eV across c and 2.59 eV along c.", "Up to 9 eV, the mean ε₂, smoothed by 0.1 eV, has 5 peaks, of which the lowest in energy and the most prominent are 5.1 at 2.9 eV, 6.5 at 4.3 eV, 1.8 at 6.3 eV and 3.1 at 7.6 eV.", "The mean index rises by 0.4530 from 656 to 486 nm, for an Abbe number of 2.8, which doesn't count, since the crystal absorbs at or near those wavelengths.", "Sunlight (AM1.5G) offers 8.3 mA/cm² above the band gap of 2.34 eV, of which a film 500 nm thick on a mirror, with no reflection at its front, absorbs 6.7. With only the radiative loss of a perfect absorber with that gap, a film's efficiency would be 12.5%.", "Spin–orbit coupling, which is left out, narrows the least direct gap by 0.25 eV, and may move the onsets by as much.", "The remaining notes are on the crystal's structure and ground state.", "The crystal's relaxation began in space group Fmmm with 9 atoms in the primitive cell, and ended within 0.03 Å of the higher symmetry of space group I4/mmm."]}, "run_times": {"this_property": ["HSE06 single point (9 atoms, 4×4×4 k-mesh): 11 s on 16 vCPUs (AMD EPYC).", "r²SCAN+rVV10 single point with independent-particle optics, 2 runs (9 atoms, 4×4×4 k-mesh): 43 s (1 k-point for the optics, 24 empty bands) and 5.0 min (57 empty bands, k·p interpolation between the k-points) on 4 vCPUs (Intel Xeon).", "Together these used 26 vCPU-minutes."]}}